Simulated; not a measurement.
{"formula": "Mg5TeSe4", "space_group": "I-4m2", "property": "barrier to an ion's migration", "of": {"ion": "Mg", "charge": 2, "mechanism": "vacancy", "path": "the easiest"}, "method": {"name": "HSE06 in a supercell, on paths from nudged elastic bands in the learned potential PET-MAD", "program": "The DFT code, with UPET 0.3.1 and ASE 3.30 for the paths", "known_error": "In our tests on 21 barriers of charged defects in insulators, nearly all of them vacancies, HSE06 missed the measured one by 0.16 eV on average and was too low in 17, where r²SCAN missed by 0.13 eV."}, "notes": ["The barrier is the least energy, above the lowest form of one isolated vacancy, at which the hops that were found join into an endless path. The energy to make the vacancy, its binding to other defects, and zero-point motion are left out.", "The potential's own figures and the size corrections come from structures that the learned potential PET-MAD relaxed and DFT didn't. The potential was trained on r²SCAN, and has no notion of charge.", "Each energy has its own size correction, for the strain between the defect and its periodic copies, which the potential finds in a cell of 180 atoms. By a sum over point charges, the charge's interaction with its copies makes the barrier too high by about 0.6 eV divided by the static permittivity, which wasn't calculated.", "HSE06 samples the supercell's whole zone with one special k-point.", "An element's sites are numbered in the order in which the structure lists them.", "The search follows a limited number of forms and hops, and can miss a lower path.", "Fixed settings of the search for hops, unless a run says otherwise: BFGS relaxes the defect's forms to 0.015 eV/Å or for 150 steps, whichever comes first. Each hop is first relaxed halfway along, in up to 5 of the roomiest ways past the atoms in between. Only hops that may bear on a barrier, and a few more, get a band, by one of those ways. Another way gets one only if its middle lies below that band's top, so a lower way can be missed. A band starts with 5 to 9 images between its ends, and has springs of 1 eV/Å² and the improved tangent. FIRE moves it to 0.3 eV/Å or for 25 steps, and then, with its top image climbing and looser limits for the others, to 0.04 eV/Å or for 80 steps. A band that passes a resting place is split there. A top image that hasn't settled is then moved on its own, by BFGS. A hop is given up if its ends relax to other places, if over 0.12 eV/Å is left on its top image, or if an atom jumps over 2.2 Å between images. In a larger cell BFGS relaxes each form and saddle to 0.01 eV/Å or for 110 steps, with a saddle kept from moving along its unstable mode, or along its band if none is found. It counts as lost there if its fastest atom's distance to one of its 4 nearest neighbours changes by over 0.3 Å. Any band still running 120 minutes into the search is stopped, and so is any relaxation at 180 minutes.", "Fixed settings of the denser bands in PET-MAD: up to 12 hops that still have no saddle, and may decide the easiest path or the barrier that was asked for, get such bands from two starts, and keep the lower. Those have 7 to 35 images between their ends, whatever number the run has set, and springs of 5 eV/Å². FIRE moves them whole for up to 250 steps, and only then do their top images climb, by BFGS. They are given up 220 minutes into the search, and in this potential the search's other two limits on time are 180 minutes longer than usual.", "Fixed settings of DFT's correction of a hop: it takes up to 10 quasi-Newton steps, which start from the potential's force constants and move no atom over 0.2 Å. They end once the next is predicted to change the energy by under 0.02 eV, or 0.06 after the last that is allowed, and that change is added. A saddle whose first forces reach 0.15 eV/Å (rms) is also tested by a step off it, if any step is left. HSE06 takes its own such steps after the semilocal functional's, from that one's geometry and force constants wherever it has settled the cell.", "The values leave out spin–orbit coupling.", "The remaining notes are on the crystal's structure and ground state.", "The gap in r²SCAN+rVV10 is typically 20 to 30% too narrow, by our tests."], "structure": {"cell": {"a": 4.274, "c": 29.988}, "sites": [["Mg", "2a", 0, 0, 0], ["Mg", "4e", 0, 0, 0.1925], ["Mg", "4e", 0, 0, 0.4041], ["Te", "2c", 0, 0.5, 0.25], ["Se", "4f", 0, 0.5, 0.048], ["Se", "4f", 0, 0.5, 0.6441]], "relaxed_in": "r²SCAN+rVV10", "starting_structure": "a calculated one, made by putting other elements into a structure from the Materials Project or the Crystallography Open Database and relaxing it with the learned potential PET-OMat"}, "values": {"barrier_eV": 0.41, "path_crosses_the_crystal": "along a, or along a like direction in a separate row", "hops_calculated_in_DFT": [{"between": "Mg2 and Mg2", "length_Å": 4.27, "direction": "along a", "saddle_above_the_lowest_form_eV": 0.41}], "neighbours_of_the_moving_ion": {"at_the_limiting_saddle": "1 Se at 2.45 Å and 2 Te at 2.77 Å", "nearest_other_atom_there": "Te at 3.57 Å", "nearest_Se_there_had_they_not_moved": "2.18 Å", "nearest_Se_when_it_is_on_its_lattice_site": "2 at 2.58 Å"}, "size_correction_in_the_barrier_eV": -0.1, "by_the_learned_potential_alone": {"barrier_eV": 0.58, "energies_along_the_limiting_hop_without_size_correction_eV": [0.0, 0.13, 0.54, 0.69, 0.68, 0.67, 0.68, 0.68, 0.53, 0.16, 0.0], "limiting_hop_bows_by_Å": 0.9}}, "ground_state": {"method": "r²SCAN+rVV10", "program": "dft", "energy_above_hull_meV_per_atom": 30, "magnetic_order": "none"}, "notes_on_the_results": {"notes": ["The supercell has 90 atoms and repeats every 12.8 Å, with the crystal's lattice held. The vacancy is made by removing Mg²⁺, against a uniform background charge, so no polaron goes with it. The lattice is r²SCAN+rVV10's, and HSE06's own could give another barrier. Nothing is added to HSE06 for the dispersion forces that the ground state's method has. The potential has no notion of charge, so its own energies may be those of another charge.", "As the potential relaxes it, without DFT, the vacancy is lowest at Mg2. It is 0.34 eV higher at Mg3 and 0.36 eV higher at Mg1.", "For comparison, r²SCAN+rVV10 by the DFT code puts the limiting saddle 0.42 eV above the same form of the vacancy, with the same correction for the cell's size, where HSE06 has 0.41.", "On the vacancy and the saddle as r²SCAN+rVV10 had relaxed them, HSE06 found forces of 0.03 and 0.03 eV/Å (rms), for which the change from relaxing, under 0.02 eV, was only estimated.", "Of 13 candidate hops, the potential has a finished band for 9. With no correction for the cell's size, it has the limiting hop's top at 0.69 eV. The lowest hops that this calculation left to the potential are one from Mg2 to Mg2, of 4.27 Å along a, with its top at 0.81 eV; one from Mg2 to Mg2, of 4.58 Å, at 0.85 eV; one from Mg2 to Mg3, of 4.19 Å, at 0.99 eV. Those with no finished band include one from Mg3 to Mg3, of 4.27 Å along a, whose roughly relaxed middle lies at 1.49 eV.", "HSE06's barrier was sought only for the easiest path. In the semilocal functional, the easiest path takes 0.42 eV, and joining hops into one network in all three directions takes 0.86 eV without a size correction, by a calculation that rests partly on structures which only the potential relaxed.", "In the supercell the potential has 0.69 eV for the saddle that limits its own easiest path, and on the same structures, with no atom moved, a second potential, PET-OMat, has 0.51 eV."]}, "run_times": {"this_property": ["HSE06 single point (10 atoms, 25 k-points): 20 s on 16 vCPUs (Intel Xeon).", "HSE06 single point, 2 runs (89 atoms, 1 k-point, charged cell): 4.5 to 5.5 min each on 32 vCPUs (Intel Xeon).", "The learned potential PET-MAD, relaxations and nudged elastic bands for a vacancy's hops, then single points of the smaller cell in PET-OMat (89 atoms, at least 9 paths, minima and saddles relaxed again with 179 atoms): 14 min on 16 vCPUs (AMD EPYC).", "The learned potential PET-MAD, finite-difference Hessian to precondition DFT's steps, 2 runs (89 atoms): 63 to 66 s each on 4 vCPUs (AMD EPYC).", "r²SCAN+rVV10 single point, 4 runs (89 atoms, 1 k-point, charged cell): 18 to 32 s each on 16 vCPUs (Intel Xeon), summing to 99 s.", "Together these used 9.7 vCPU-hours."]}}